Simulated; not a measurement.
{"material": "amorphous C₉₄H₆ at 3.468 g/cm³", "nominal_atomic_percent": {"C": 94.0, "H": 6.0}, "how_its_cells_were_made": "Learned potentials (NEPs) cooled 6 melts of about 102 atoms (starting temperature 4000 K) at 35 to 140 K/ps, at the stated density. Of several coolings of each, the amorphous one of lowest energy was annealed by the learned potential PET-MAD. The amorphous ones were 6 from NEP89. VASP, in r²SCAN+rVV10 without spin, then relaxed each glass's atoms at 0 K. Springs hindered gas molecules from forming while it was hot. The density is an input. So fast a quench leaves far more dangling bonds than a real film has, and the composition may really crystallise or unmix.", "cell": "Number 1 of 6. One cell's values scatter about the glass's.", "atoms_in_the_cell": {"C": 97, "H": 6}, "structure": {"method": "A learned potential's quench, last relaxed in r²SCAN+rVV10 by our DFT code.", "cubic_cell_side_angstrom": 8.246, "positions_angstrom": {"C": [[2.53, 6.3, 1.68], [6.63, 5.17, 7.74], [0.72, 4.99, 6.49], [6.6, 4.09, 2.07], [3.07, 5.89, 8.09], [1.4, 6.34, 6.33], [2.78, 2.16, 4.92], [0.05, 4.89, 5.11], [4.0, 0.9, 1.62], [6.83, 4.48, 5.43], [3.11, 4.59, 6.25], [4.3, 6.12, 4.88], [3.59, 4.23, 1.43], [8.11, 5.18, 7.74], [4.45, 1.79, 6.34], [6.46, 6.92, 6.29], [0.95, 7.21, 7.5], [0.88, 7.91, 2.16], [3.23, 1.01, 5.96], [5.42, 7.61, 7.04], [3.6, 0.83, 3.14], [1.51, 2.95, 5.29], [7.23, 6.17, 2.42], [1.45, 3.3, 2.05], [4.16, 6.95, 6.23], [1.32, 4.28, 3.15], [5.39, 2.29, 0.29], [1.79, 3.16, 7.83], [2.81, 2.08, 8.03], [6.48, 0.78, 5.41], [8.02, 6.99, 1.44], [6.9, 7.97, 0.94], [0.52, 6.19, 0.31], [5.83, 7.97, 3.17], [6.69, 6.84, 3.62], [2.74, 1.55, 1.21], [8.24, 0.04, 7.01], [6.33, 3.41, 3.28], [4.15, 2.53, 7.6], [1.96, 6.39, 4.0], [2.56, 2.46, 2.42], [4.71, 1.55, 3.88], [0.74, 6.37, 4.83], [4.44, 3.81, 4.38], [3.52, 4.8, 4.83], [2.01, 4.02, 0.87], [0.36, 1.48, 0.6], [3.4, 7.68, 3.14], [2.01, 7.13, 2.69], [6.47, 1.67, 7.71], [7.68, 1.51, 2.78], [3.12, 7.14, 0.58], [7.47, 0.65, 8.24], [0.67, 1.7, 5.36], [4.22, 4.93, 0.18], [0.92, 1.19, 6.7], [1.25, 0.87, 4.21], [0.23, 0.33, 3.35], [5.5, 5.82, 3.99], [7.38, 7.88, 5.75], [5.41, 0.43, 4.42], [3.44, 5.34, 2.39], [2.35, 0.89, 7.15], [4.23, 2.5, 4.95], [4.36, 7.76, 1.1], [6.28, 5.47, 6.36], [7.39, 2.05, 5.13], [0.6, 3.72, 4.27], [5.64, 5.75, 0.42], [7.07, 3.14, 5.99], [2.42, 1.59, 3.6], [3.8, 8.05, 5.37], [0.11, 2.41, 1.71], [5.57, 7.32, 0.29], [1.49, 0.6, 1.05], [3.93, 3.26, 2.59], [1.79, 3.88, 6.5], [1.82, 5.48, 0.69], [7.49, 2.62, 3.8], [5.17, 2.47, 2.79], [2.06, 8.01, 8.15], [4.2, 3.99, 7.22], [4.65, 7.26, 2.47], [5.67, 0.95, 6.63], [5.83, 4.38, 4.29], [2.55, 5.06, 3.66], [6.02, 5.41, 1.8], [2.92, 6.04, 6.67], [0.58, 2.28, 7.65], [7.47, 3.54, 1.29], [4.86, 5.84, 2.65], [7.41, 3.98, 8.18], [6.45, 0.67, 2.11], [7.9, 7.4, 4.4], [7.45, 2.83, 7.31], [5.32, 1.61, 1.62], [3.27, 7.1, 4.42]], "H": [[5.15, 3.94, 6.74], [1.71, 0.05, 4.73], [5.23, 5.37, 6.3], [5.65, 3.29, 0.5], [0.79, 5.09, 2.7], [7.82, 5.4, 2.85]]}}, "density": {"method": "It's an input.", "g_per_cm3": 3.47}, "pressure": {"method": "The static pressure at that density, in r²SCAN+rVV10 by our DFT code.", "known_error": "It was within 1.5 GPa of VASP's in 19 films. It depends on the quench, and isn't a prediction of a deposited film's stress.", "caution": "Some of these results are doubtful; see the notes after them.", "gpa": 33.4, "notes_on_the_results": {"caution": ["At this density the quenched network is strongly compressed, so the values below aren't those of a film that is free of stress."]}}, "thermal_conductivity": {"method": "Calculated by the harmonic theory of Allen and Feldman, in r²SCAN+rVV10 without spin, by our plane-wave PAW DFT code. That relaxed the cell's atoms again at its volume, to 0.003 eV/Å, and found its force constants by perturbation theory, at 500 eV and the k-point (¼, ¼, ¼). They were interpolated to 4×4×4 wavevectors. The long-ranged forces of the Born charges are left out in this cell, where the filled and empty levels at that k-point, which may be a defect's, lie within 0.5 eV, and the levels there are smeared by 0.05 eV. A mode's diffusivity sums its couplings to the others by the heat flux, and we gave that sum's delta function a Gaussian's standard deviation of 3.3 meV, which is four spacings of the lower half of the modes. The modes have Bose–Einstein statistics, and the structure is frozen at every temperature. Anharmonicity, the long free paths of sound waves, any electrons' heat and a film's interfaces are left out.", "known_error": "It failed its check, and can read far too low. For 17 films of silicon nitride, silicon and carbon at room temperature, it gave a median 0.7 of the measured value, and 0.4 to 1.0 for eight in ten. It told them apart no better than one constant does. Hydrogenated silicon came out at a third of the measured value, and a bulk diamond-like carbon at under a tenth. Three carbon films read 0.8 to 1.5 at room temperature, and 0.4 to 0.9 at 100 K.", "cautions": ["Some of these results are doubtful; see the notes after them."], "at_300_k_w_per_m_k": 2.78, "along_x_y_and_z_at_300_k_w_per_m_k": [2.55, 2.96, 2.84], "by_temperature_w_per_m_k": {"100 K": 0.492, "150 K": 1.06, "200 K": 1.67, "250 K": 2.26, "300 K": 2.78, "400 K": 3.61, "500 K": 4.17, "600 K": 4.55}, "notes_on_the_results": {"cautions": ["In this cell, halving or doubling the Gaussian changes the value at 300 K by 25%.", "In this cell, halving or doubling the Gaussian changes the value at 100 K by 64%."]}}, "run_times": ["r²SCAN+rVV10 relaxation, perturbation theory and Allen–Feldman sums in our DFT code (103 atoms): 244 s on 16 vCPUs (AMD EPYC)."]}